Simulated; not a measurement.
{"formula": "La2IrAu", "space_group": "R-3m", "property": "electric field gradients and quadrupole couplings", "method": {"name": "r²SCAN", "program": "dft", "known_error": "These runs use's own PAW data, which differ from the ground state's."}, "notes": ["The gradients are for atoms at rest. Vzz is the tensor's principal value of largest size. A coupling is the size of eQVzz/h, for the isotope's tabulated quadrupole moment Q (Stone, IAEA, INDC(NDS)-0833, 2021).", "Spin–orbit coupling is left out, which can move the gradients at and beside Ir and Au. In our tests it moved some heavy elements' by next to nothing, and Bi's in Bi₂Se₃ by over half."], "caution": "Some of these results are doubtful; see the notes after them.", "values": {"sites": {"La": {"Vzz_1e21_V_per_m2": 0.04, "asymmetry": 0.0, "isotope": "139La", "quadrupole_coupling_size_MHz": 0.212, "highest_NQR_line_MHz": 0.045}, "Ir": {"Vzz_1e21_V_per_m2": -3.99, "asymmetry": 0.0, "isotope": "191Ir", "quadrupole_coupling_size_MHz": 78.6, "highest_NQR_line_MHz": 39.3}, "Au": {"Vzz_1e21_V_per_m2": 0.95, "asymmetry": 0.0, "Vzz_axis": "along c", "isotope": "197Au", "quadrupole_coupling_size_MHz": 12.5, "highest_NQR_line_MHz": 6.27}}}, "structure": {"cell": {"a": 4.24, "c": 21.576}, "sites": [["La", "6c", 0, 0, 0.261], ["Ir", "3a", 0, 0, 0], ["Au", "3b", 0, 0, 0.5]], "relaxed_in": "r²SCAN", "starting_structure": "a calculated one from the Alexandria database"}, "ground_state": {"method": "r²SCAN", "program": "dft", "energy_above_hull_meV_per_atom": 39, "magnetic_order": "none"}, "notes_on_the_results": {"notes": ["By Löwdin's projections in the DFT code, Au's d orbitals hold 9.67 electrons, and dxy + dx²−y² − (dxz + dyz)/2 − dz² is +0.02, with z along the axis of Vzz. These counts move charge from anions to cations, so they compare only between sites with like neighbours, and to about 0.03 electron. A positive imbalance makes Vzz more positive, but uneven p orbitals, which aren't counted, often outweigh it.", "The gradient at Au is less sure than the known error says. Those of linear gold(I) were 11 to 38% too small, and those of square-planar gold(III) up to 1.9 mm/s off, most of all where the measured one is near zero.", "The gradient at Ir is less sure than the known error says.", "At La and Ir, a coarser mesh of k-points may change the gradient by up to a quarter, or by 0.04 × 10²¹ V/m² where it is small.", "The remaining notes are on the crystal's structure and ground state.", "The crystal lies 39 meV per atom above another structure of this formula, one from our own calculations in space group C2/m."]}, "run_times": {"this_property": ["r²SCAN single point with electric field gradients (4 atoms, 8,788 k-points): 82 s on 4 vCPUs (Intel Xeon).", "r²SCAN single point with electric field gradients on a coarser k-mesh as a check (4 atoms, 4,000 k-points): 57 s on 4 vCPUs (Intel Xeon).", "r²SCAN single point (4 atoms, 2,048 k-points): 31 s on 4 vCPUs (AMD EPYC).", "Together these used 11 vCPU-minutes."]}}